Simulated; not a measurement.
{"formula": "BaTe3O7", "space_group": "P2_1/c", "property": "large polarons", "method": {"name": "r²SCAN, by Fröhlich's model and Feynman's solution of it, from the band masses, the Born charges and the vibrations at Γ", "program": "dft", "known_error": "In our tests on six simple semiconductors and halides, the electrons' coupling lay within 20% of the value that follows from measurements in five (listed by Devreese, arXiv:cond-mat/0004497) and was half of it in CuCl (whose measured phonon we took from memory), and holes, edges of d or f bands and compounds of Pb, Bi or Po weren't tested."}, "notes": ["Spin–orbit coupling is left out. Where an edge is made of the levels of Te, other than s levels, it can change that carrier's mass severalfold, and the other values change with the mass.", "Masses are in electron masses, at the polar phonons' energy from each band edge, and α is the Fröhlich coupling. The model leaves out short-range forces, which can trap a carrier whatever its α.", "Here k is in the reciprocal vectors of the cell that is given.", "The remaining notes are on the crystal's structure and ground state.", "The gap in r²SCAN is typically 20 to 30% too narrow, by our tests."], "caution": "Some of these results are doubtful; see the notes after them.", "values": {"electron_frohlich_coupling": 5.4, "electron_polaron_binding_meV": 260, "electron_polaron_mass_m_e": null, "hole_frohlich_coupling": null, "hole_polaron_binding_meV": null, "hole_polaron_mass_m_e": null, "mean_longitudinal_polar_phonon_meV": 45}, "structure": {"cell": {"a": 10.303, "b": 5.29, "c": 15.704, "beta": 121.15}, "sites": [["Ba", "4e", 0.0803, 0.2404, 0.3949], ["Te", "4e", 0.2356, 0.2281, 0.2079], ["Te", "4e", 0.3129, 0.7399, 0.1066], ["Te", "4e", 0.4235, 0.6952, 0.9074], ["O", "4e", 0.063, 0.2145, 0.7118], ["O", "4e", 0.1585, 0.5236, 0.0961], ["O", "4e", 0.1585, 0.0285, 0.0886], ["O", "4e", 0.2441, 0.7293, 0.4725], ["O", "4e", 0.2569, 0.6279, 0.7692], ["O", "4e", 0.3959, 0.1456, 0.4343], ["O", "4e", 0.4198, 0.1156, 0.6202]], "relaxed_in": "r²SCAN", "starting_structure": "a measured one from the Crystallography Open Database"}, "ground_state": {"method": "r²SCAN", "program": "dft", "energy_above_hull_meV_per_atom": 0, "magnetic_order": "none"}, "notes_on_the_results": {"notes": ["ε∞ is 4.09 and ε₀ is 19.9, and 1/ε∞ − 1/ε₀, as a mean over directions, is 0.194. The longitudinal polar modes that screen most lie between 13 and 90 meV. One mean stands for them only roughly.", "Electrons, at a point near k = (0, 0.39, 0): the conductivity mass is 2.0, and α uses ⟨√m⟩² = 2.3. Summed over the polar modes, α is 5.40, and with a mean phonon of 44 meV the length √(ħ/2mω) is 6.2 Å. The polaron is bound by 260 meV, and its mass is 13. With the band's anisotropy, the coupling is taken to add to the polaron's mass as α = 5.89 would in a round band. By direction and band, the masses run from about 1.3 to 5.5 or more, so one mass stands for them only roughly. The polaron's mass counts as no value, since at so strong a coupling it rises steeply with any error in α, and the carrier may trap itself.", "Holes, at the zone-boundary point k = (0.5, 0, 0): the conductivity mass is 13, and α uses ⟨√m⟩² = 20. Summed over the polar modes, α is 15.83, and with a mean phonon of 45 meV the length √(ħ/2mω) is 2.1 Å. The polaron is bound by 1320 meV, and its mass is 17000. By direction and band, the masses run from about 8.4 to 57 or more, so one mass stands for them only roughly. The polaron's binding and mass are unsure, since so strongly coupled a carrier may well trap itself and hop, which a large polaron's model doesn't describe. None of these numbers for the holes counts as a value, since in r²SCAN another valley at a point near k = (0.24, 0.16, −0.55), or a flat stretch of the band, lies within 0.05 eV of their edge, and the model leaves that out."]}, "run_times": {"this_property": ["r²SCAN DFPT Γ-point phonons, permittivity and Born charges with their ground state (44 atoms, 16 k-points, further k-points of its own for the field's response): 10 s on one H100 GPU.", "r²SCAN single point with band energies, 5 runs (44 atoms, 16 k-points): from 7 s (bands at 1 k-point) to 2.5 min (bands at 197 k-points) on 16 vCPUs (Intel Xeon), summing to 4.3 min.", "Together these used 69 vCPU-minutes and 10 s of an H100."]}}